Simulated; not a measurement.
{"formula": "Pd5CuGa6", "space_group": "Cmmm", "property": "optical response and colour of a metal", "method": {"name": "r²SCAN", "program": "dft", "known_error": "In our tests on 21 metals, its reflectance near 633 nm missed the measured one by 4 percentage points in the median, but by 19 to 28 in copper, TiN and AuAl₂, and in an earlier test by 38 in VN."}, "notes": ["The spectrum is that of independent particles, without local fields or spin–orbit coupling. The free electrons' damping isn't calculated, but taken as 0.1 eV. The transitions between bands are smeared by 0.1 eV, and their lifetimes, which would smooth peaks and dips, are left out.", "A reflectance is a flat surface's at normal incidence, and the colour is that of its mirror reflection in daylight. They and ε are means over polarisations. The film is free-standing and has that mean ε, and the sunlight is AM1.5G. The sphere is far smaller than the wavelength, and a value for a range is a mean over photon energy.", "The lowest plasmon is taken as the first energy at which ε₁ rises through zero with an ε₂ under 2, or under 5 if that zero is sharp. The strongest peak of energy loss can lie far higher. Over 8 eV ε₁ often grazes zero, so the plasmon can be many eV wide, and another zero could have counted. Its energy hasn't been tested against measurement."], "values": {"unscreened_plasma_energy_of_free_electrons_eV": 6.41, "least_unscreened_plasma_energy_over_polarisations_eV": 5.78, "polarisation_of_plasmon_and_onset": "along a", "lowest_plasmon_eV": 13.39, "interband_onset_eV": null, "reflectance_percent": {"450 nm": 51, "550 nm": 59, "633 nm": 62, "650 nm": 63}, "permittivity_at_633_nm": {"ε1": -7.9, "ε2": 13}, "interband_ε2": {"0.5 eV": 77, "0.75 eV": 44, "1 eV": 29, "1.25 eV": 23, "1.5 eV": 14, "2 eV": 13, "3 eV": 8.8, "5 eV": 7.6}, "plasmonic_quality_−ε1/ε2_at_633_nm": 0.59, "colour_CIELAB": {"L*": 81, "a*": -1, "b*": 8, "C*": 8}, "sunlight_absorbed_by_an_opaque_piece_percent": 30, "daylight_through_a_10_nm_film_percent": 32, "width_of_hyperbolic_range_eV": 0.0, "absorption_of_a_small_sphere_in_water_um2_per_um3": {"400 to 700 nm": 24, "700 to 1350 nm": 3.9}, "mean_interband_ε2_from_800_to_2500_nm": 34}, "structure": {"cell": {"a": 4.294, "b": 12.93, "c": 6.217}, "sites": [["Pd", "2a", 0, 0, 0], ["Pd", "4i", 0, 0.3323, 0], ["Pd", "4j", 0, 0.3331, 0.5], ["Cu", "2d", 0, 0, 0.5], ["Ga", "4l", 0, 0.5, 0.2549], ["Ga", "8n", 0, 0.1647, 0.252]], "relaxed_in": "r²SCAN", "starting_structure": "a calculated one from the Alexandria database"}, "ground_state": {"method": "r²SCAN", "program": "dft", "energy_above_hull_meV_per_atom": 96, "magnetic_order": "none"}, "notes_on_the_results": {"notes": ["The free electrons' plasma energy is 6.41 eV (6.8 along a, 5.8 along b and 6.6 along c). The plasmon is given for light polarised along a, where the crystal conducts best. That polarisation's ε₁ first rises through zero at 3.93 eV, but with an ε₂ of 7.1 that is too damped to count as a plasmon. The lowest zero that is sharp, or has little loss, is the plasmon at 13.39 eV.", "Up to 8 eV, the mean ε₂ of the transitions between bands has a local peak of 9.1 at 6.2 eV. For light polarised along a, the ε₂ of the transitions between bands is already over 1 at 0.3 eV, the lowest energy that is looked at, so no onset is given. A clear window, in which it stays under 1 just above the plasmon, is looked for only where the plasmon lies under 5 eV.", "At 633 nm, depending on the polarisation, it reflects 63% along a, 61% along b and 61% along c, a contrast of 2 points.", "Between 0.5 and 5 eV, a small sphere of it in water absorbs with its most prominent peak at 4.28 eV, where its cross-section for each volume is 50 μm² per μm³ and ε is 0.30 + 6.9i for the polarisation that absorbs most. The sphere's plasmon needs ε₁ near −3.5 and a small ε₂.", "The remaining notes are on the crystal's structure and ground state.", "The crystal's relaxation began in space group C2/m with 12 atoms in the primitive cell, and ended within 0.03 Å of the higher symmetry of space group Cmmm."]}, "run_times": {"this_property": ["r²SCAN single point with independent-particle optics (12 atoms, 360 k-points, 180-point k-mesh for the optics, 175 bands, k·p interpolation between the k-points): 3.9 min on 4 vCPUs (Intel Xeon)."]}}